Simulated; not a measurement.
{"series": "Wet etching by HF, with 3 further water molecules: B–NHB(NH₂)₂, with NH₂ or OH on the centre", "what_changes": "the number of OH groups on the centre", "about": "These values are gathered from the members' own records, and the series may have further members that aren't given here. A pair of members is compared in the methods that have both. The methods disagree on it if two put it in opposite orders, each by more than any stated margin, and it's otherwise too close to tell if one is within that margin. Signs are counted likewise. A percentage is null where the mean size is within the margin. Agreement between methods doesn't show that they're right.", "quantities": [{"quantity": "the free-energy barrier at 25 °C, in kJ/mol, as the largest rise from the separate reactants, their complex or an intermediate", "methods_and_checks": ["Each cluster is a free molecule, whose name gives the bond that breaks after a dash, or as atoms 1 and 2 of its SMILES, and one step's rate isn't a film's etch rate. The functionals' values are def2-TZVPD single points by PySCF 2.15.1, in SMD water unless another continuum is named, on B3LYP-D4's structures, which a learned potential proposed, and with B3LYP-D4's vibrations. Any CCSD(T) is Psi4 1.11's DLPNO, with MP2's correction to the basis limit and ωB97M-V's solvation. The separate reactants are the cluster alone, and the etchant with its waters, each at 1 mol/L but for water, which is pure. Every method's barrier is along the path whose top is the lowest found by ωB97M-V, though it may start from a minimum beside that path, and every method's highest free energy is on that same path, which needn't be the lowest by the other methods. These calculations missed their check against measurements. ωB97M-V's barriers are 13 kJ/mol (17%) off on average for molecules in water, and order 49 of 53 clearly different pairs rightly, but its differences are about as far off as the measured ones are large. Against films' etch rates it's 27 kJ/mol (30%) off for Si, Ge and their compounds, and 44 (54%) too low for metals' oxides. It orders only 24 of 35 clear pairs of films rightly, and wrongly makes nitride faster than silica in dilute HF, and Ge slower than Si in H₂O₂."]}, {"quantity": "the path's highest free energy above the separate reactants at 25 °C, in kJ/mol", "methods_and_checks": ["Each cluster is a free molecule, whose name gives the bond that breaks after a dash, or as atoms 1 and 2 of its SMILES, and one step's rate isn't a film's etch rate. The functionals' values are def2-TZVPD single points by PySCF 2.15.1, in SMD water unless another continuum is named, on B3LYP-D4's structures, which a learned potential proposed, and with B3LYP-D4's vibrations. Any CCSD(T) is Psi4 1.11's DLPNO, with MP2's correction to the basis limit and ωB97M-V's solvation. The separate reactants are the cluster alone, and the etchant with its waters, each at 1 mol/L but for water, which is pure. Every method's barrier is along the path whose top is the lowest found by ωB97M-V, though it may start from a minimum beside that path, and every method's highest free energy is on that same path, which needn't be the lowest by the other methods. These calculations missed their check against measurements. ωB97M-V's barriers are 13 kJ/mol (17%) off on average for molecules in water, and order 49 of 53 clearly different pairs rightly, but its differences are about as far off as the measured ones are large. Against films' etch rates it's 27 kJ/mol (30%) off for Si, Ge and their compounds, and 44 (54%) too low for metals' oxides. It orders only 24 of 35 clear pairs of films rightly, and wrongly makes nitride faster than silica in dilute HF, and Ge slower than Si in H₂O₂."], "members": [{"member": "B(NH₂)₂–NHB(NH₂)₂", "ωB97M-V": 35.2, "PBE0-D3(BJ)": 39.3, "r²SCAN-D4": 31.3, "LC-ωPBE-D3(BJ)": 37.0, "CCSD(T)": 43.2, "ωB97M-V in C-PCM": 47.7}, {"member": "B(NH₂)(OH)–NHB(NH₂)₂", "ωB97M-V": 34.8, "PBE0-D3(BJ)": 37.1, "r²SCAN-D4": 28.5, "LC-ωPBE-D3(BJ)": 36.7, "CCSD(T)": 41.6, "ωB97M-V in C-PCM": 47.9}, {"member": "B(OH)₂–NHB(NH₂)₂", "ωB97M-V": 59.5, "LC-ωPBE-D3(BJ)": 60.7, "CCSD(T)": 69.3, "ωB97M-V in C-PCM": 70.4}]}, {"quantity": "the free energy of the whole reaction with the neutral reagent, between separate molecules with no explicit water at 25 °C, in kJ/mol", "methods_and_checks": ["Each cluster is a free molecule, whose name gives the bond that breaks after a dash, or as atoms 1 and 2 of its SMILES, and one step's rate isn't a film's etch rate. The functionals' values are def2-TZVPD single points by PySCF 2.15.1, in SMD water unless another continuum is named, on B3LYP-D4's structures, which a learned potential proposed, and with B3LYP-D4's vibrations. Any CCSD(T) is Psi4 1.11's DLPNO, with MP2's correction to the basis limit and ωB97M-V's solvation. The separate reactants are the cluster alone, and the etchant with its waters, each at 1 mol/L but for water, which is pure.", "Against eight measured equilibria, ωB97M-V's net reactions are 28 kJ/mol (109%) too favourable for the four in which HF replaces a borate's OH, and 6 (47%) off on average for the rest.", "Against the NBS tables (Wagman et al., J. Phys. Chem. Ref. Data 11, Suppl. 2, 1982), ωB97M-V in SMD hydrates a lone HF 14 kJ/mol (43%) too weakly, and a water 4 kJ/mol (16%) too strongly, which by itself makes the side with HF too high."], "members": [{"member": "B(NH₂)₂–NHB(NH₂)₂", "ωB97M-V": -70.4, "PBE0-D3(BJ)": -67.3, "r²SCAN-D4": -73.5, "LC-ωPBE-D3(BJ)": -69.7, "CCSD(T)": -65.5, "ωB97M-V in C-PCM": -73.0}, {"member": "B(NH₂)(OH)–NHB(NH₂)₂", "ωB97M-V": -59.9, "PBE0-D3(BJ)": -57.5, "r²SCAN-D4": -63.3, "LC-ωPBE-D3(BJ)": -59.2, "CCSD(T)": -55.7, "ωB97M-V in C-PCM": -60.5}, {"member": "B(OH)₂–NHB(NH₂)₂", "ωB97M-V": -50.8, "PBE0-D3(BJ)": -48.5, "r²SCAN-D4": -54.0, "LC-ωPBE-D3(BJ)": -49.8, "CCSD(T)": -47.4, "ωB97M-V in C-PCM": -51.4}], "agreement": {"margin": 4.0, "all methods": {"on_each_member's_sign": {"agree": 3, "disagree": 0}, "on_each_pair's_order": {"agree": 3, "disagree": 0}}, "PBE0-D3(BJ) against ωB97M-V": {"on_each_member's_sign": {"agree": 3, "disagree": 0}, "on_each_pair's_order": {"agree": 3, "disagree": 0}, "mean_difference": 2.6, "mean_absolute_difference_as_percent_of_the_mean_size": 4.3, "mean_absolute_difference_in_changes_between_members_as_percent_of_their_mean_size": 4.1}, "r²SCAN-D4 against ωB97M-V": {"on_each_member's_sign": {"agree": 3, "disagree": 0}, "on_each_pair's_order": {"agree": 3, "disagree": 0}, "mean_difference": -3.23, "mean_absolute_difference_as_percent_of_the_mean_size": 5.4, "mean_absolute_difference_in_changes_between_members_as_percent_of_their_mean_size": 1.5}, "LC-ωPBE-D3(BJ) against ωB97M-V": {"on_each_member's_sign": {"agree": 3, "disagree": 0}, "on_each_pair's_order": {"agree": 3, "disagree": 0}, "mean_difference": 0.8, "mean_absolute_difference_as_percent_of_the_mean_size": 1.3, "mean_absolute_difference_in_changes_between_members_as_percent_of_their_mean_size": 1.5}, "CCSD(T) against ωB97M-V": {"on_each_member's_sign": {"agree": 3, "disagree": 0}, "on_each_pair's_order": {"agree": 3, "disagree": 0}, "mean_difference": 4.17, "mean_absolute_difference_as_percent_of_the_mean_size": 6.9, "mean_absolute_difference_in_changes_between_members_as_percent_of_their_mean_size": 7.7}, "ωB97M-V in C-PCM against ωB97M-V": {"on_each_member's_sign": {"agree": 3, "disagree": 0}, "on_each_pair's_order": {"agree": 3, "disagree": 0}, "mean_difference": -1.27, "mean_absolute_difference_as_percent_of_the_mean_size": 2.1, "mean_absolute_difference_in_changes_between_members_as_percent_of_their_mean_size": 10.2}}}]}